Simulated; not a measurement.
{"property": "binding energies and charge levels of a defect pair", "host": "silicon", "formula": "Si", "space_group": "Fd-3m", "defect": "Au on a site of Si next to an interstitial Na", "symbol": "Au_Si–Na_i", "method": "The defects' values and the gaps are calculated by DFT, and not measured. The main ones are the hybrid HSE06's, with r²SCAN's beside them where those were obtained. The program is the DFT code, a plane-wave PAW code, at 420 eV, with one mean-value k-point in each supercell. In every functional the cell is held at r²SCAN's lattice, and the host's sites and the distances between them are r²SCAN's. At each charge r²SCAN relaxed many starts in the small cell (sites, bonds made or broken, spins and random moves), and the best of those in the main cell. HSE06 then relaxed the best few at the charges that might be stable, with further starts where a carrier might settle on one atom. In the main cell the lowest states' energies add r²SCAN's change from that k-point to a 2×2×2 mesh. Charged cells have Kumagai and Oba's correction (Phys. Rev. B 89, 195205), by our own code, with the static permittivity. Band edges are the perfect crystal's in the same functional, a hybrid's from a coarse mesh plus r²SCAN's change to a fine one, and they aren't shifted to the measured gap. As a check of the size, r²SCAN's lowest structures were relaxed again in the large cell. There is no spin–orbit coupling, dispersion term or vibrational energy. Each run's spin is collinear and fixed. Open shells with no net spin were tried only on dangling bonds in a covalent crystal, or where some moments had turned over by themselves. Holes on separate anions were mostly tried only with parallel spins, so their net spin is undecided.", "known_error": "Against 60 measured levels of pairs, most of them in Si and none a deep one in an oxide, this method's HSE06 missed by 0.09 eV on average and by at most 0.42, so close levels or spins may be in the wrong order, and 14 of the 60 came out metastable or at or beyond a band's edge. Against 18 measured binding energies HSE06 missed by 0.21 eV on average and by at most 0.74, nearly always binding too strongly. Other functionals' values weren't checked against measurements. Levels in wide-gap oxides and nitrides are probably less sure, since they move with the share of exact exchange. The large cell moved about 95% of r²SCAN's levels and bindings by 0.09 eV or less, though it tends to move a layered host's further. Searching 61 defects again, with three times the random moves, found a lower state in HSE06 for 5 of them, by 0.2 to 0.5 eV, and at 7 of 183 stable charges.", "definitions": "The two parts are nearest neighbours of their kinds of site, and an interstitial lies beside its partner or on an atom beside it. A binding energy is the separate parts' energy less the pair's, so it's positive where they attract. At a fixed charge the parts share it in the cheapest way that their counted states allow, which may leave a hole (h⁺) or an electron (e⁻) to the crystal. At a given Fermi level each has its own stable charge, and electrons come and go at that level. A neutral defect is the lowest of its neutral state and its charged ones with their carriers given to the crystal, at the band's edge or self-trapped. Each charge has the lowest sites, shape and spin that were found for it, so a level may join states on unlike sites. Levels are thermodynamic. Stable charges, structures and unlabelled values are HSE06's. A level at or just beyond an edge is of a localised state, and may lie inside the real gap, above all where HSE06's is too narrow. Another functional's values are for the same charges, from its own valence band, and may lie outside its own gap. They're left out where no such state was obtained in it, or its lowest isn't counted. A state isn't counted if a carrier has over 30% of its weight spread on the far half of the atoms, so shallow, hydrogen-like levels are missing, and such a donor or acceptor shows as charged across the gap. Nor is one in which the host breaks down at an extreme charge, by joining its anions with more holes than the parts bring or by further atoms leaving their sites, though most that have a milder charge's shape do count, as do most pairs with v_O at +2. Such states weren't searched in full. A state's energy is its cell's less the perfect cell's, with its electrons exchanged at the valence band's top and no reservoir for its atoms. Its nearest atoms are in Å from its middle. An atom's moment is the spin in its share of the cell, which can be a neighbour's dangling bond's. A small v is a vacancy.", "notes_with_values_in_HSE06_unless_they_name_another_method": ["Some of these results are doubtful; see the notes after them."], "band_gap_eV": {"HSE06": 1.14, "r2SCAN": 0.77}, "binding_energies": {"at_fixed_charge": [{"reaction": "Au_Si(0) + Na_i(+1) → Au_Si–Na_i(+1)", "binding_eV": {"HSE06": 0.23, "r2SCAN": 0.27, "r2SCAN_in_the_large_cell": 0.31}}, {"reaction": "Au_Si(-1) + Na_i(+1) → Au_Si–Na_i(0)", "binding_eV": {"HSE06": 0.64, "r2SCAN": 0.64, "r2SCAN_in_the_large_cell": 0.65}}, {"reaction": "Au_Si(-1) + Na_i(+1) + e⁻ → Au_Si–Na_i(-1)", "binding_eV": {"HSE06": 1.0}}, {"reaction": "Au_Si(-1) + Na_i(+1) + 2 e⁻ → Au_Si–Na_i(-2)", "binding_eV": {"HSE06": 1.01}}], "by_fermi_level_in_HSE06": [{"fermi_level": "the valence band's top", "reaction": "Au_Si(+1) + Na_i(+1) + e⁻ → Au_Si–Na_i(+1)", "binding_eV": {"HSE06": 0.04}}, {"fermi_level": "mid-gap", "reaction": "Au_Si(0) + Na_i(+1) + e⁻ → Au_Si–Na_i(0)", "binding_eV": {"HSE06": 0.53}}, {"fermi_level": "the conduction band's bottom", "reaction": "Au_Si(-1) + Na_i(+1) + 2 e⁻ → Au_Si–Na_i(-2)", "binding_eV": {"HSE06": 1.01}}], "between_neutral_defects_in_HSE06": {"binding_eV": {"HSE06": 1.1}, "with_their_carriers_in_the_crystal": ["Na_i(+1)"]}}, "stable_charges_in_HSE06": [1, 0, -1, -2], "charge_transition_levels": [{"transition": "(+1/0)", "above_valence_band_eV": {"HSE06": 0.27, "r2SCAN": 0.15, "r2SCAN_in_the_large_cell": 0.17}, "below_conduction_band_in_HSE06_eV": 0.88}, {"transition": "(0/-1)", "above_valence_band_eV": {"HSE06": 0.78, "r2SCAN": 0.58, "r2SCAN_in_the_large_cell": 0.58}, "below_conduction_band_in_HSE06_eV": 0.36}, {"transition": "(-1/-2)", "above_valence_band_eV": {"HSE06": 1.13, "r2SCAN": 0.93, "r2SCAN_in_the_large_cell": 0.93}, "below_conduction_band_in_HSE06_eV": 0.01}], "levels_at_or_just_beyond_an_edge_in_HSE06": [{"transition": "(+2/+1)", "above_valence_band_eV": {"HSE06": -0.07, "r2SCAN": -0.17, "r2SCAN_in_the_large_cell": -0.09}, "below_conduction_band_in_HSE06_eV": 1.21}], "parts_alone": {"Au_Si": {"stable_charges_in_HSE06": [1, 0, -1], "charge_transition_levels": [{"transition": "(+1/0)", "above_valence_band_eV": {"HSE06": 0.19, "r2SCAN": 0.08, "r2SCAN_in_the_large_cell": 0.1}, "below_conduction_band_in_HSE06_eV": 0.96}, {"transition": "(0/-1)", "above_valence_band_eV": {"HSE06": 0.68, "r2SCAN": 0.52, "r2SCAN_in_the_large_cell": 0.51}, "below_conduction_band_in_HSE06_eV": 0.46}], "levels_at_or_just_beyond_an_edge_in_HSE06": [{"transition": "(+2/+1)", "above_valence_band_eV": {"HSE06": -0.08, "r2SCAN": -0.15, "r2SCAN_in_the_large_cell": -0.1}, "below_conduction_band_in_HSE06_eV": 1.23}, {"transition": "(-1/-2)", "above_valence_band_eV": {"HSE06": 1.18, "r2SCAN": 0.94, "r2SCAN_in_the_large_cell": 0.93}, "below_conduction_band_in_HSE06_eV": -0.04}]}, "Na_i": {"stable_charges_in_HSE06": [1], "charge_transition_levels": []}}, "states": [{"method": "HSE06, with r²SCAN's change to the finer mesh in its energy", "charge": 4, "stable_for_fermi_levels_eV": null, "net_spin_μB": 0, "structure": "One Na lies between the sites, with 9 Si at 2.52 to 2.81 Å and 1 Au at 2.74 Å. One Au lies on a 4-fold site of Si, with 4 Si at 2.46 to 2.59 Å and 1 Na at 2.74 Å. Those two atoms are 2.74 Å apart.", "energy_eV": {"HSE06": -13998.595}, "of_which_Kumagai_Oba_correction_eV": 1.697}, {"method": "HSE06, with r²SCAN's change to the finer mesh in its energy", "charge": 3, "stable_for_fermi_levels_eV": null, "net_spin_μB": 1, "structure": "One Au lies on a 4-fold site of Si, with 4 Si at 2.46 to 2.57 Å and 1 Na at 2.74 Å. One Na lies between the sites, with 9 Si at 2.52 to 2.82 Å and 1 Au at 2.74 Å. Those two atoms are 2.74 Å apart. Its largest moments, in μB, are 0.27 on Si, 0.17 on Au and 0.10 on Si.", "energy_eV": {"HSE06": -13999.219}, "of_which_Kumagai_Oba_correction_eV": 1.037}, {"method": "HSE06, with r²SCAN's change to the finer mesh in its energy", "charge": 2, "stable_for_fermi_levels_eV": null, "net_spin_μB": 0, "structure": "One Au lies on a 4-fold site of Si, with 4 Si at 2.45 to 2.53 Å and 1 Na at 2.69 Å. One Na lies between the sites, with 9 Si at 2.51 to 2.82 Å and 1 Au at 2.69 Å. Those two atoms are 2.69 Å apart.", "energy_eV": {"HSE06": -13999.551}, "of_which_Kumagai_Oba_correction_eV": 0.515}, {"method": "HSE06, with r²SCAN's change to the finer mesh in its energy", "charge": 1, "stable_for_fermi_levels_eV": [0.0, 0.27], "net_spin_μB": 1, "structure": "One Au lies on a 4-fold site of Si, with 4 Si at 2.42 to 2.50 Å and 1 Na at 2.68 Å. One Na lies between the sites, with 9 Si at 2.52 to 2.84 Å and 1 Au at 2.68 Å. Those two atoms are 2.68 Å apart. Its largest moments, in μB, are 0.19 on Si, 0.18 on Si and 0.17 on Au.", "energy_eV": {"HSE06": -13999.622}, "of_which_Kumagai_Oba_correction_eV": 0.172, "nearest_atoms": ["Au 0.02 -1.34 -0.02", "Na -0.02 1.34 0.02", "Si -1.51 -2.64 -1.38", "Si 1.38 -2.64 1.51", "Si 1.50 -0.03 -1.50", "Si -1.53 -0.13 1.52", "Si -1.45 2.84 -1.41", "Si 1.41 2.84 1.45", "Si -0.03 1.38 2.79", "Si -2.79 1.39 0.03", "Si 0.01 1.43 -2.76", "Si 2.76 1.43 -0.01", "Si -0.03 4.18 0.03"], "next_state_found": {"method": "HSE06, with r²SCAN's change to the finer mesh in its energy", "higher_by_eV": {"HSE06": 0.02}, "net_spin_μB": 3, "structure": "One Au lies on a 4-fold site of Si, with 4 Si at 2.42 to 2.54 Å and 1 Na at 2.75 Å. One Na lies between the sites, with 9 Si at 2.51 to 2.81 Å and 1 Au at 2.75 Å. Those two atoms are 2.75 Å apart. Its largest moments, in μB, are 0.51 on Au, 0.30 on Si, 0.30 on Si, 0.30 on Si and 0.29 on Si."}}, {"method": "HSE06, with r²SCAN's change to the finer mesh in its energy", "charge": 0, "stable_for_fermi_levels_eV": [0.27, 0.78], "net_spin_μB": 0, "structure": "One Au lies on a 4-fold site of Si, with 4 Si at 2.38 to 2.48 Å and 1 Na at 2.69 Å. One Na lies between the sites, with 9 Si at 2.53 to 2.88 Å and 1 Au at 2.69 Å. Those two atoms are 2.69 Å apart.", "energy_eV": {"HSE06": -13999.354}, "of_which_Kumagai_Oba_correction_eV": 0, "nearest_atoms": ["Au 0.01 -1.34 -0.01", "Na -0.01 1.34 0.01", "Si 1.44 -2.48 1.51", "Si -1.51 -2.48 -1.44", "Si 1.49 -0.04 -1.49", "Si -1.50 -0.09 1.50", "Si -1.43 2.87 -1.42", "Si 1.42 2.87 1.43", "Si -2.77 1.42 0.03", "Si -0.03 1.42 2.77", "Si 0.03 1.45 -2.77", "Si 2.77 1.45 -0.03", "Si -0.01 4.22 0.01"], "next_state_found": {"method": "HSE06, with r²SCAN's change to the finer mesh in its energy", "higher_by_eV": {"HSE06": 0.02}, "net_spin_μB": 2, "structure": "One Au lies on a 4-fold site of Si, with 4 Si at 2.35 to 2.54 Å and 1 Na at 2.58 Å. One Na lies between the sites, with 9 Si at 2.51 to 2.79 Å and 1 Au at 2.58 Å. Those two atoms are 2.58 Å apart. Its largest moments, in μB, are 0.36 on Au, 0.28 on Si, 0.28 on Si and 0.14 on Si."}}, {"method": "HSE06, with r²SCAN's change to the finer mesh in its energy", "charge": -1, "stable_for_fermi_levels_eV": [0.78, 1.13], "net_spin_μB": 1, "structure": "One Na lies between the sites, with 9 Si at 2.52 to 2.78 Å and 1 Au at 2.57 Å. One Au lies on a 4-fold site of Si, with 4 Si at 2.33 to 2.50 Å and 1 Na at 2.57 Å. Those two atoms are 2.57 Å apart. Its largest moments, in μB, are 0.26 on Si and 0.19 on Au.", "energy_eV": {"HSE06": -13998.572}, "of_which_Kumagai_Oba_correction_eV": 0.019, "nearest_atoms": ["Na 0.75 0.72 -0.75", "Au -0.75 -0.72 0.75", "Si -2.06 -2.16 2.05", "Si 0.81 0.69 2.01", "Si -2.00 0.67 -0.83", "Si 0.73 -2.04 -0.77", "Si 2.19 -0.75 -2.20", "Si 2.21 2.15 0.72", "Si -0.72 2.15 -2.22", "Si 0.75 3.46 -0.76", "Si 3.52 0.71 -0.75", "Si 0.75 0.71 -3.53"], "next_state_found": {"method": "HSE06, with r²SCAN's change to the finer mesh in its energy", "higher_by_eV": {"HSE06": 0.12}, "net_spin_μB": 1, "structure": "One Na lies between the sites, with 9 Si at 2.49 to 2.79 Å and 1 Au at 2.70 Å. One Au lies on a 4-fold site of Si, with 4 Si at 2.37 to 2.44 Å and 1 Na at 2.70 Å. Those two atoms are 2.70 Å apart. Its largest moments, in μB, are 0.22 on Si, 0.19 on Au and 0.13 on Si."}}, {"method": "HSE06, with r²SCAN's change to the finer mesh in its energy", "charge": -2, "stable_for_fermi_levels_eV": [1.13, 1.14], "net_spin_μB": 0, "structure": "One Na lies between the sites, with 9 Si at 2.52 to 2.76 Å and 1 Au at 2.55 Å. One Au lies on a 4-fold site of Si, with 4 Si at 2.31 to 2.45 Å and 1 Na at 2.55 Å. Those two atoms are 2.55 Å apart.", "energy_eV": {"HSE06": -13997.439}, "of_which_Kumagai_Oba_correction_eV": 0.235, "nearest_atoms": ["Na 0.74 0.74 -0.74", "Au -0.74 -0.74 0.74", "Si -2.07 -2.07 2.07", "Si 0.73 0.73 2.02", "Si -2.02 0.73 -0.73", "Si 0.73 -2.02 -0.73", "Si 2.18 -0.75 -2.18", "Si -0.75 2.18 -2.18", "Si 2.17 2.18 0.75", "Si 0.73 0.74 -3.49", "Si 3.49 0.74 -0.74", "Si 0.73 3.49 -0.73"], "next_state_found": {"method": "HSE06, with r²SCAN's change to the finer mesh in its energy", "higher_by_eV": {"HSE06": 0.21}, "net_spin_μB": 0, "structure": "One Na lies between the sites, with 9 Si at 2.50 to 2.80 Å and 1 Au at 2.72 Å. One Au lies on a 4-fold site of Si, with 4 Si at 2.35 to 2.43 Å and 1 Na at 2.72 Å. Those two atoms are 2.72 Å apart."}}], "search": {"charges_tried": [-4, -3, -2, -1, 0, 1, 2, 3, 4], "r2SCAN_relaxations_in_the_small_cell": 492, "r2SCAN_relaxations_in_the_main_cell": 47, "HSE06_relaxations": 19}, "host_crystal": {"lattice": "relaxed in r²SCAN", "primitive_cell_Å": ["0.0000 2.7221 -2.7221", "-2.7221 -2.7221 0.0000", "0.0000 2.7221 2.7221"], "atoms_Å": ["Si -2.0415 0.6805 -2.0416", "Si -0.6805 2.0416 2.0416"], "static_permittivity_in_r2SCAN_xx_yy_zz": [11.7, 11.7, 11.7], "supercells": {"small": {"atoms": 64, "nearest_image_Å": 10.9}, "main": {"atoms": 216, "nearest_image_Å": 16.3, "matrix": [[-3, -6, -3], [-3, 0, 3], [-3, 0, -3]], "k_point": [0.23, -0.23, -0.25]}, "large": {"atoms": 512, "nearest_image_Å": 21.8}}}, "notes_on_the_results": {"notes_with_values_in_HSE06_unless_they_name_another_method": ["Au_Si–Na_i(+2) has another spin within 0.1 eV, so its spin is undecided.", "Au_Si–Na_i(+1) has another spin within 0.1 eV, so its spin is undecided.", "Au_Si–Na_i(0) has another spin within 0.1 eV, so its spin is undecided.", "Au_Si(+1) has another spin within 0.1 eV, so its spin is undecided.", "Au_Si(0) has another spin within 0.1 eV, so its spin is undecided.", "Au_Si(-1) has another spin within 0.1 eV, so its spin is undecided."]}, "run_times": ["search of many r²SCAN relaxations, four at a time, in the small cell, 14 runs (64 to 65 atoms): 625 to 1,668 s each on 16 vCPUs (AMD EPYC).", "r²SCAN relaxation, in the main cell, 48 runs: 70 to 453 s each on 8 vCPUs (AMD EPYC, Intel Xeon).", "HSE06 band edges, in the primitive cell (2 atoms): 7 s on 32 vCPUs (AMD EPYC).", "r²SCAN band edges, in the primitive cell, 2 runs (2 atoms): 6 to 14 s each on 32 vCPUs (AMD EPYC).", "HSE06 relaxation, in the main cell, 20 runs: 7 to 23 s each on one H100.", "r²SCAN single point, in the main cell on 2×2×2 k-points, 39 runs: 87 to 351 s each on 16 vCPUs (AMD EPYC).", "r²SCAN single point, in the main cell, 17 runs: 54 to 152 s each on 8 vCPUs (AMD EPYC).", "r²SCAN relaxation, in the large cell: 113 s on 32 vCPUs (AMD EPYC).", "r²SCAN relaxation, in the large cell, 5 runs: 10 to 23 s each on one H100."]}